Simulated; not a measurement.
{"title": "On ZnF₂(110), one Zn atom takes 2 dmae in exchange for the surface's halide", "sort": "ligand exchange", "process": "A model of a step in thermal atomic layer etching. Materials and reagents are varied systematically, so this pair needn't be a known or workable etch.", "surface": "ZnF₂(110). The reacting atom is one of the top Zn atoms, chosen for its low coordination. It starts with 5 F as neighbours, of which no F is terminal.", "notation": "Each energy is that of its equation's right side less the left, so it's negative where energy is released. What isn't in square brackets is a gas. dmae is 2-dimethylaminoethoxide.", "series": [{"series": "On fluorides and fluorinated surfaces, a metal atom takes 2 dmae in exchange for the surface's halide", "what_changes": "the surface", "here": "ZnF₂(110)"}, {"series": "On ZnF₂(110), one Zn atom takes 2 of an anionic ligand in exchange for the surface's halide", "what_changes": "the ligand", "here": "dmae"}, {"series": "On ZnF₂(110), one Zn atom takes one dmae after another", "what_changes": "their number", "here": 2}, {"series": "On fluorides and fluorinated surfaces, a metal atom takes as many dmae as its valence", "what_changes": "the surface", "here": "ZnF₂(110)"}], "method": {"slab": "The slab was cut from the crystal, at r²SCAN+rVV10's lattice, as a stoichiometric and nonpolar one whose ending the learned potential PET-MAD chose. Both its sides were relaxed in r²SCAN+rVV10 before its lowest atoms were held. For this record DFT relaxed all but the 40 held atoms of the slab's 144 (Zn₄₈F₉₆), in a periodic cell of 13.24 by 14.13 Å at 62° (1.65 nm²) that is 30 Å high.", "dft": "Plane-wave PAW DFT in our DFT code, with a cutoff of 570 eV (around which the plane waves fade out), the Γ point alone, Gaussian smearing of 0.02 eV and a dipole correction. Each gas is one molecule in a box, at the same cutoff. Structures were converged on r²SCAN+rVV10's own forces, to 0.03 eV/Å unless a doubt says otherwise, by our optimiser, in which a learned potential only chooses the next point. Each energy is then a single point with a search for lower electronic states, magnetic ones included. The values in HSE06-D3(BJ), rev-vdW-DF2, RPBE and ωB97M-V are such single points on r²SCAN+rVV10's structures, and not those methods' own minima or saddles. RPBE has no dispersion term, so can put a state that dispersion binds, as it does a large adsorbed molecule, far too high. The values on a finer k-mesh are single points on the same structures.", "search": "Each changed surface was searched with the potential PET-MAD-S 1.6, learned from r²SCAN without spin, with D3(BJ) added, in 144 to 624 relaxations from random starts, short hot dynamics, ligands placed anew and hops of anions. Only forms in which every ligand is whole and bonded to the reacting atom, and no other metal atom has moved by over 1.6 Å, were counted. Those counts include a deeper search, from new starts and with more moves of anions, for the surface with 2 dmae on its Zn atom and 2 F fewer and the surface without its Zn atom and 2 F. The vacancy was also searched without the limit on moves. Molecules' shapes and spins were searched with the learned potential OrbMol-v2. DFT relaxed the lowest one or few of each, and its own lowest is given. A lower form may exist.", "crystal": "The bulk crystal is ZnF₂ in the space group P4_2/mnm, relaxed in r²SCAN+rVV10, with a 5×5×7 mesh of k-points."}, "known_errors": ["This sort missed our check against the temperatures at which chlorosilanes and TiCl₄ begin to etch fluoride powders, which tests only an order. Over 17 cases, the energy of an atom's whole removal from one flat face in r²SCAN+rVV10 put 28 of 38 like pairs (74%) in the measured order, where the mark was 75% and chance gives 50%. Those cases rest on seven slabs, and no other ligand or sort of surface was tested.", "A search with twice the effort and another seed led DFT to a form of one of the changed surfaces over 0.1 eV lower in 11 of 46 repeated cases (by up to 1.33 eV). Those repeats were made without any deeper search. On halides, slabs with 1.5 to 2.1 times the atoms changed 12 cases' energies by 0.076 eV on average (2.1% of their mean size), and by at most 0.22. VASP, on the same structures and where it found the same total moments, changed 26 cases' energies by 0.035 eV on average (1.3% of their mean size), and by at most 0.18. A finer k-mesh changed 24 cases' energies by 0.007 eV on average (0.2% of their mean size), and by at most 0.08.", "With two or more ligands on the atom, one search alone can miss a far lower form. ", "Molecules and crystals passed our check of the changes between like cases, against measured or tabulated enthalpies, which include the vibrations that these energies lack. r²SCAN+rVV10's mean errors, with their shares of the enthalpies' mean size, were 0.17 eV (5%) for 19 sublimations of halides, 0.10 eV (9%) for 13 gaseous dimers and adducts, 0.31 eV (33%) for 9 gas reactions that each exchange two to four F for Cl (half of it from InF₃ alone) and 0.33 eV (35%) for 4 reactions that form gaseous acetylacetonates. In the first two groups its values mostly lie above the enthalpies. On r²SCAN+rVV10's structures the four shares were 4, 8, 50 and 52% in HSE06-D3(BJ); 11, 10, 39 and 46% in rev-vdW-DF2; 43, 42, 41 and 53% in RPBE; 4, 5, 35 and 24% in ωB97M-V.", "Energies are electronic ones, extrapolated to no smearing, with no zero-point, thermal or entropy terms and no spin–orbit coupling. They hold for this slab and coverage, and the slab's size wasn't varied for this case.", "These are differences between minima. No barrier was calculated, nor any decomposition of the ligands, and each gas is the one written molecule, though some would condense or form larger ones."], "values": [{"quantity": "energy to take up the last ligand from its acid", "definition": "[the surface with 1 dmae on its Zn atom and 1 F fewer] + Hdmae → [the surface with 2 dmae on its Zn atom and 2 F fewer] + HF", "eV": {"r²SCAN+rVV10": -0.65, "HSE06-D3(BJ)": -0.51, "rev-vdW-DF2": -0.51, "RPBE": 0.87, "ωB97M-V": -0.67, "r²SCAN+rVV10 on a finer k-mesh": -0.65}, "agreement": "The 4 methods with dispersion agree on the sign, and span 0.16 eV, or 25% of r²SCAN+rVV10's value. RPBE, without dispersion, has the opposite sign to r²SCAN+rVV10."}, {"quantity": "energy for the atom to leave with its ligands", "definition": "[the surface with 2 dmae on its Zn atom and 2 F fewer] → [the surface without its Zn atom and 2 F] + Zn(dmae)₂", "eV": {"r²SCAN+rVV10": 5.45, "HSE06-D3(BJ)": 4.85, "rev-vdW-DF2": 4.42, "RPBE": 1.18, "ωB97M-V": 5.39, "r²SCAN+rVV10 on a finer k-mesh": 5.45}, "agreement": "The 4 methods with dispersion agree on the sign, and span 1.03 eV, or 19% of r²SCAN+rVV10's value. RPBE, without dispersion, has the same sign as r²SCAN+rVV10."}, {"quantity": "energy for the atom to leave as its plain halide", "definition": "[the starting surface] → [the surface without its Zn atom and 2 F] + ZnF₂", "eV": {"r²SCAN+rVV10": 4.03, "HSE06-D3(BJ)": 3.59, "rev-vdW-DF2": 3.09, "RPBE": 1.83, "ωB97M-V": 3.85, "r²SCAN+rVV10 on a finer k-mesh": 4.03}, "agreement": "The 4 methods with dispersion agree on the sign, and span 0.94 eV, or 23% of r²SCAN+rVV10's value. RPBE, without dispersion, has the same sign as r²SCAN+rVV10."}, {"quantity": "energy of the whole removal from this site", "definition": "[the starting surface] + 2 Hdmae → [the surface without its Zn atom and 2 F] + Zn(dmae)₂ + 2 HF", "eV": {"r²SCAN+rVV10": 3.59, "HSE06-D3(BJ)": 3.25, "rev-vdW-DF2": 2.84, "RPBE": 2.15, "ωB97M-V": 3.5, "r²SCAN+rVV10 on a finer k-mesh": 3.59}, "agreement": "The 4 methods with dispersion agree on the sign, and span 0.75 eV, or 21% of r²SCAN+rVV10's value. RPBE, without dispersion, has the same sign as r²SCAN+rVV10."}, {"quantity": "energy of the vacancy's healing", "definition": "[the surface without its Zn atom and 2 F] → [the surface without its Zn atom and 2 F, with its other metal atoms free to change sites]", "eV": {"HSE06-D3(BJ)": -0.65, "rev-vdW-DF2": -0.64, "RPBE": -0.57, "ωB97M-V": -0.68}}, {"quantity": "energy of the whole removal from the bulk crystal", "definition": "[one Zn atom's share of the bulk crystal] + 2 Hdmae → Zn(dmae)₂ + 2 HF", "eV": {"r²SCAN+rVV10": 2.41, "HSE06-D3(BJ)": 2.24, "rev-vdW-DF2": 1.91, "RPBE": 1.6, "ωB97M-V": 2.37}, "agreement": "The 4 methods with dispersion agree on the sign, and span 0.50 eV, or 21% of r²SCAN+rVV10's value. RPBE, without dispersion, has the same sign as r²SCAN+rVV10."}], "notes": ["In the search for the surface with 2 dmae on its Zn atom and 2 F fewer, the learned potential met a form 0.25 eV below its own lowest, in which a ligand was no longer bonded to the reacting atom, and which DFT didn't calculate. That form was passed over, so the state may be metastable.", "The energies of leaving and removal are to the vacancy at the atom's own site. Adding the energy of healing gives them once its neighbours have moved."], "states": {"about": "All of these are r²SCAN+rVV10's, unless a key names another method. An atom's number is its place in the cell, and a bonded neighbour is any atom within about 1.3 times the sum of the covalent radii. A slab's gap and edges are those of the whole thin slab at its k-points, surface states and underside included, so they aren't the material's own. Where a molecule has no bound empty level, its LUMO is a state of its box. The dipole is the whole cell's, and is positive where its positive end is on top. Numbers differ from state to state. Positions are those of the reacting atom, its ligands and their bonded neighbours, or of the atoms around a vacancy, with the vacuum along +z.", "each": [{"state": "the starting surface", "formula": "Zn₄₈F₉₆", "bonded_neighbours_Å": {"Zn43": "F87 1.96, F100 2.00, F120 2.00, F97 2.00, F123 2.00"}, "bonds_that_tie_it_to_the_surface_Å": {"Zn43": [1.96, 2.0, 2.0, 2.0, 2.0]}, "bader_charges_e": {"Zn43": 1.52}, "gap_eV": {"r²SCAN+rVV10": 3.79, "HSE06-D3(BJ)": 5.55}, "band_edges_from_the_vacuum_eV": {"r²SCAN+rVV10": {"highest_filled": -8.34, "lowest_empty": -4.55}, "HSE06-D3(BJ)": {"highest_filled": -9.63, "lowest_empty": -4.08}}, "dipole_e_Å": -0.05, "positions_Å": "Zn43 9.98 6.24 13.81; F87 9.83 6.24 11.85; F97 11.22 4.68 13.87; F100 11.22 7.80 13.88; F120 8.77 4.68 14.12; F123 8.77 7.80 14.12"}, {"state": "the surface with 1 dmae on its Zn atom and 1 F fewer", "formula": "Zn₄₈C₄H₁₀NOF₉₅", "other_starts_relaxed_by_dft_lie_higher_by_eV": [0.07, 0.09, 0.1], "bonded_neighbours_Å": {"Zn43": "F129 2.05, F100 2.06, F122 2.11, F97 2.11, F87 2.13, N147 2.11"}, "bonds_that_tie_it_to_the_surface_Å": {"Zn43": [2.05, 2.06, 2.11, 2.11, 2.13]}, "ligands'_bonds_to_metal_atoms_Å": ["dmae: O144–Zn22 1.94, O144–Zn24 1.94, N147–Zn43 2.11"], "rise_from_its_starting_place_Å": 0.3, "bader_charges_e": {"Zn43": 1.46, "O144": -1.23, "N147": -1.05, "sum over the ligands": -0.5}, "gap_eV": {"r²SCAN+rVV10": 3.06, "HSE06-D3(BJ)": 4.38}, "dipole_e_Å": 0.8}, {"state": "the surface with 2 dmae on its Zn atom and 2 F fewer", "formula": "Zn₄₈C₈H₂₀N₂O₂F₉₄", "other_starts_relaxed_by_dft_lie_higher_by_eV": [0.15, 0.3], "bonded_neighbours_Å": {"Zn43": "F87 1.96, F119 2.05, F99 2.06, O159 2.01, O143 2.01"}, "bonds_that_tie_it_to_the_surface_Å": {"Zn43": [1.96, 2.05, 2.06]}, "ligands'_bonds_to_metal_atoms_Å": ["dmae: O143–Zn38 2.14, O143–Zn43 2.01, O143–Zn44 2.12, N146–Zn44 2.16", "dmae: O159–Zn22 2.15, O159–Zn42 2.11, O159–Zn43 2.01, N162–Zn42 2.16"], "rise_from_its_starting_place_Å": 0.08, "bader_charges_e": {"Zn43": 1.45, "O143": -1.17, "N146": -1.06, "O159": -1.17, "N162": -1.07, "sum over the ligands": -1.01}, "gap_eV": {"r²SCAN+rVV10": 3.6, "HSE06-D3(BJ)": 4.89}, "band_edges_from_the_vacuum_eV": {"r²SCAN+rVV10": {"highest_filled": -6.57, "lowest_empty": -2.97}, "HSE06-D3(BJ)": {"highest_filled": -7.37, "lowest_empty": -2.48}}, "dipole_e_Å": 1.39, "positions_Å": "Zn22 13.23 4.71 13.97; Zn38 6.74 7.79 13.96; Zn42 9.97 3.12 14.15; Zn43 9.93 6.24 13.89; Zn44 10.06 9.35 14.12; F87 9.87 6.24 11.94; F99 11.31 7.77 13.88; F119 8.63 4.66 13.98; O143 8.78 7.73 14.59; C144 8.73 7.68 16.05; C145 8.86 9.06 16.65; N146 10.13 9.70 16.25; C147 10.09 11.13 16.62; C148 11.26 9.08 16.96; H149 7.79 7.23 16.36; H150 9.55 7.05 16.41; H151 8.81 8.98 17.75; H152 8.03 9.68 16.31; H153 10.05 11.24 17.72; H154 9.20 11.60 16.21; H155 11.00 11.62 16.27; H156 12.16 9.66 16.79; H157 11.04 9.02 18.03; H158 11.46 8.08 16.57; O159 11.16 4.80 14.57; C160 11.26 4.91 16.01; C161 10.08 4.27 16.71; N162 9.91 2.86 16.29; C163 11.02 2.02 16.80; C164 8.65 2.34 16.86; H165 11.34 5.96 16.30; H166 12.19 4.43 16.33; H167 9.15 4.78 16.46; H168 10.22 4.33 17.79; H169 11.03 2.06 17.89; H170 11.97 2.35 16.40; H171 10.85 0.99 16.49; H172 8.72 2.34 17.96; H173 7.81 2.95 16.54; H174 8.49 1.32 16.52"}, {"state": "Hdmae", "formula": "C₄H₁₁NO", "bonded_neighbours_Å": {"H1": "O2 0.97"}, "bader_charges_e": {"H1": 0.57, "O2": -1.14, "N5": -1.05}}, {"state": "HF", "formula": "HF", "bonded_neighbours_Å": {"H1": "F2 0.92"}, "bader_charges_e": {"H1": 0.72, "F2": -0.72}}, {"state": "the surface without its Zn atom and 2 F", "formula": "Zn₄₇F₉₄", "other_starts_relaxed_by_dft_lie_higher_by_eV": [0.1, 0.11], "bonded_neighbours_Å": {"F86": "Zn15 1.92, Zn17 1.93", "F96": "Zn42 1.90, Zn22 1.92", "F99": "Zn24 1.90, Zn43 1.91", "F119": "Zn42 1.91, Zn36 1.92", "Zn43": "F128 1.88, F99 1.91, F90 1.99, F124 2.08, F102 2.10", "Zn36": "F131 1.91, F119 1.92, F121 1.96, F118 2.06, F120 2.14", "Zn38": "F128 1.93, F132 1.93, F131 1.95, F123 2.15, F122 2.17, F121 2.22", "Zn22": "F127 1.92, F96 1.92, F97 1.97, F94 2.00, F95 2.18"}, "gap_eV": {"r²SCAN+rVV10": 3.79, "HSE06-D3(BJ)": 5.56}, "dipole_e_Å": 0.13, "positions_Å": "Zn22 13.20 4.50 13.74; Zn36 6.74 4.86 13.82; Zn38 6.72 7.88 14.09; Zn43 10.00 9.27 13.84; F86 9.79 6.23 11.87; F96 11.29 4.52 13.95; F99 11.41 7.98 13.91; F119 8.34 4.06 14.52"}, {"state": "Zn(dmae)₂", "formula": "ZnC₈H₂₀N₂O₂", "bonded_neighbours_Å": {"Zn1": "O2 1.86, O18 1.86, N5 2.16, N21 2.16"}, "bader_charges_e": {"Zn1": 1.23, "O2": -1.2, "N5": -1.08, "O18": -1.2, "N21": -1.08}, "homo_lumo_gap_eV": {"r²SCAN+rVV10": 4.56, "HSE06-D3(BJ)": 5.09}, "positions_Å": "Zn1 10.07 10.15 9.51; O2 11.20 10.72 10.88; C3 10.55 11.54 11.78; C4 9.09 11.10 11.99; N5 8.43 10.91 10.69; C6 7.25 10.06 10.78; C7 8.08 12.18 10.05; H8 10.56 12.60 11.47; H9 11.04 11.51 12.77; H10 8.53 11.82 12.61; H11 9.09 10.13 12.50; H12 6.87 9.87 9.77; H13 7.51 9.11 11.24; H14 6.45 10.52 11.37; H15 7.74 11.98 9.03; H16 7.30 12.71 10.61; H17 8.97 12.82 9.99; O18 9.45 10.16 7.76; C19 9.82 9.02 7.07; C20 9.83 7.78 7.98; N21 10.57 8.07 9.22; C22 10.22 7.16 10.31; C23 12.02 8.07 9.01; H24 10.82 9.13 6.60; H25 9.13 8.81 6.25; H26 10.24 6.90 7.47; H27 8.80 7.56 8.27; H28 10.72 7.49 11.22; H29 9.14 7.18 10.47; H30 10.52 6.13 10.09; H31 12.51 8.43 9.92; H32 12.39 7.06 8.77; H33 12.28 8.74 8.20"}, {"state": "ZnF₂", "formula": "ZnF₂", "bonded_neighbours_Å": {"Zn1": "F3 1.71, F2 1.71"}, "bader_charges_e": {"Zn1": 1.36, "F3": -0.68}}, {"state": "the surface without its Zn atom and 2 F, with its other metal atoms free to change sites", "formula": "Zn₄₇F₉₄", "other_starts_relaxed_by_dft_lie_higher_by_eV": [0.11], "bonded_neighbours_Å": {"Zn38": "F122 1.93, F86 1.97, F96 2.01, F120 2.03, F131 2.03", "F86": "Zn38 1.97, Zn15 2.03, Zn17 2.03", "F96": "Zn42 1.98, Zn38 2.01, Zn22 2.12", "F120": "Zn24 2.03, Zn43 2.03, Zn38 2.03", "Zn43": "F122 1.93, F90 1.97, F101 2.01, F120 2.03, F123 2.03", "Zn42": "F82 1.96, F96 1.98, F115 2.00, F93 2.01, F131 2.02", "Zn24": "F128 1.94, F127 1.94, F120 2.03, F98 2.03, F99 2.14, F97 2.14", "Zn36": "F119 1.88, F130 1.91, F117 2.01, F118 2.07, F131 2.07"}, "gap_eV": {"r²SCAN+rVV10": 3.79, "HSE06-D3(BJ)": 5.55}, "dipole_e_Å": 0.3}]}, "run_times": ["r²SCAN+rVV10 relaxation in our DFT code, with the learned potential PET-MAD choosing the steps, 13 runs (141 to 174 atoms): 34 to 290 s each on 16 vCPUs (AMD EPYC, Intel Xeon).", "r²SCAN+rVV10 single point in our DFT code, with a search for lower electronic states, 18 runs (141 to 174 atoms): 64 to 684 s each on 16 vCPUs (AMD EPYC, Intel Xeon, Intel Xeon 6975P-C).", "search for low forms with the learned potential PET-MAD and D3(BJ), 6 runs (141 to 174 atoms): 1,370 to 4,785 s each on 16 vCPUs (AMD EPYC, Intel Xeon).", "search for low forms with the learned potential PET-MAD and D3(BJ), 2 runs (141 to 144 atoms): 1,988 to 2,667 s each on 32 vCPUs (AMD EPYC, Intel Xeon).", "rev-vdW-DF2 single point in our DFT code, with a search for lower electronic states, 5 runs (141 to 174 atoms): 45 to 149 s each on 16 vCPUs (AMD EPYC, Intel Xeon).", "RPBE single point in our DFT code, with a search for lower electronic states, 5 runs (141 to 174 atoms): 33 to 265 s each on 16 vCPUs (AMD EPYC, Intel Xeon).", "HSE06-D3(BJ) single point in our DFT code, with a search for lower electronic states, 2 runs (141 to 144 atoms): 16 to 18 s each on one H200.", "ωB97M-V single point in our DFT code, with a search for lower electronic states, 2 runs (141 to 144 atoms): 42 to 44 s each on one H200.", "HSE06-D3(BJ) single point in our DFT code, with a search for lower electronic states, 3 runs (141 to 174 atoms): 18 to 35 s each on one H100.", "ωB97M-V single point in our DFT code, with a search for lower electronic states, 3 runs (141 to 174 atoms): 42 to 50 s each on one H100.", "search for a molecule's low forms with the learned potential OrbMol-v2, 4 runs (2 to 33 atoms): 10 to 119 s each on 8 vCPUs (AMD EPYC).", "r²SCAN+rVV10 relaxation of a molecule in our DFT code, with the learned potential OrbMol-v2 choosing the steps, 4 runs (2 to 33 atoms): 12 to 78 s each on 16 vCPUs (AMD EPYC).", "r²SCAN+rVV10 single point of a molecule in our DFT code, with a search for lower electronic states, 6 runs (2 to 17 atoms): 27 to 111 s each on 8 vCPUs (AMD EPYC, Intel Xeon).", "rev-vdW-DF2 single point of a molecule in our DFT code, with a search for lower electronic states, 3 runs (2 to 17 atoms): 16 to 31 s each on 8 vCPUs (AMD EPYC).", "RPBE single point of a molecule in our DFT code, with a search for lower electronic states, 3 runs (2 to 17 atoms): 9 to 18 s each on 8 vCPUs (AMD EPYC).", "HSE06-D3(BJ) single point of a molecule in our DFT code, with a search for lower electronic states (17 atoms): 17 s on one H200.", "ωB97M-V single point of a molecule in our DFT code, with a search for lower electronic states (17 atoms): 19 s on one H200.", "HSE06-D3(BJ) single point of a molecule in our DFT code, with a search for lower electronic states, 2 runs (2 to 3 atoms): 19 to 22 s each on 8 vCPUs (AMD EPYC).", "ωB97M-V single point of a molecule in our DFT code, with a search for lower electronic states, 2 runs (2 to 3 atoms): 60 to 66 s each on 8 vCPUs (AMD EPYC).", "r²SCAN+rVV10 single point of a molecule in our DFT code, with a search for lower electronic states, 2 runs (33 atoms): 47 to 83 s each on 16 vCPUs (AMD EPYC, Intel Xeon).", "rev-vdW-DF2 single point of a molecule in our DFT code, with a search for lower electronic states (33 atoms): 30 s on 16 vCPUs (AMD EPYC).", "RPBE single point of a molecule in our DFT code, with a search for lower electronic states (33 atoms): 23 s on 16 vCPUs (AMD EPYC).", "HSE06-D3(BJ) single point of a molecule in our DFT code, with a search for lower electronic states (33 atoms): 108 s on 16 vCPUs (AMD EPYC).", "ωB97M-V single point of a molecule in our DFT code, with a search for lower electronic states (33 atoms): 164 s on 16 vCPUs (AMD EPYC).", "r²SCAN+rVV10 single point of the bulk crystal in our DFT code, with a search for lower electronic states (6 atoms): 3 s on 16 vCPUs (AMD EPYC).", "rev-vdW-DF2 single point of the bulk crystal in our DFT code, with a search for lower electronic states (6 atoms): 4 s on 16 vCPUs (AMD EPYC).", "RPBE single point of the bulk crystal in our DFT code, with a search for lower electronic states (6 atoms): 3 s on 16 vCPUs (AMD EPYC).", "HSE06-D3(BJ) single point of the bulk crystal in our DFT code, with a search for lower electronic states (6 atoms): 47 s on 16 vCPUs (AMD EPYC).", "ωB97M-V single point of the bulk crystal in our DFT code, with a search for lower electronic states (6 atoms): 15 s on one H200."]}